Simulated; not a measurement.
{"formula": "ErCu(TeO3)2Cl", "space_group": "P2_1/c", "property": "altermagnetism and spin splitting", "method": {"name": "r²SCAN+U (U = 3 eV on Cu)", "program": "our DFT code", "known_error": "Its classing of a given order agreed with a second analysis for all 137 antiferromagnets in our tests, so it is as sure as the calculated order and structure."}, "notes": ["These values belong to the calculated collinear order, which may well not be the real one, and another order would have others.", "The class leaves out the moments of the 4f electrons that are held in the core, and so holds only while those have no order of their own.", "The values leave out spin–orbit coupling.", "The remaining notes are on the crystal's structure and ground state.", "Er is calculated as trivalent, with its 4f electrons held in the core, so their moment and levels are left out. Its PAW file is pslibrary's, regenerated with an added f projector that was set by agreement with VASP.", "In our tests on ten oxides and oxychlorides of divalent Cu, the gap in r²SCAN with a U missed measured ones by 0.4 eV on average, and was from 1.0 too narrow to 0.4 too wide.", "The ground state leaves out spin–orbit coupling, which may narrow its gap.", "r²SCAN+U can choose the wrong magnetic order, or give one to a crystal that really has none."], "structure": {"cell": {"a": 5.37, "b": 14.869, "c": 9.101, "beta": 98.68}, "sites": [["Er", "4e", 0.2454, 0.0867, 0.4744], ["Cu", "4e", 0.2296, 0.2239, 0.1738], ["Te", "4e", 0.2511, 0.6509, 0.7802], ["Te", "4e", 0.2719, 0.589, 0.2932], ["Cl", "4e", 0.2214, 0.106, 0.9526], ["O", "4e", 0.0025, 0.1739, 0.6025], ["O", "4e", 0.0259, 0.6773, 0.2216], ["O", "4e", 0.1252, 0.517, 0.1352], ["O", "4e", 0.3797, 0.5437, 0.8735], ["O", "4e", 0.4685, 0.1399, 0.2973], ["O", "4e", 0.487, 0.2118, 0.5945]], "relaxed_in": "r²SCAN+U (U = 3 eV on Cu)", "starting_structure": "a measured one from the Crystallography Open Database"}, "values": {"is_altermagnet_without_4f_moments": false, "largest_spin_moment_within_a_sphere_without_4f_moments_μB": 0.71, "best_other_order_less_best_altermagnet_meV_per_magnetic_atom": -3.3}, "ground_state": {"method": "r²SCAN+U", "program": "our DFT code", "energy_above_hull_meV_per_atom": 0, "magnetic_order_without_4f_moments": "antiferromagnetic"}, "notes_on_the_results": {"notes": ["In the calculated order, spins are opposed in all of the Cu–Cu pairs at 4.62 Å and in all at 5.37 Å. The real crystal's pattern can be another.", "It isn't an altermagnet, since a translation takes one spin's atoms to the other's, which makes the two spins' bands the same at every k-point. Of the orders that were searched, the best altermagnet lies 3.3 meV per Cu higher. That compares the best order of each sort on the structure and k-points of the search's rougher runs, and so leaves out what each gains by relaxing."]}}